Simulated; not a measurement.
{"formula": "YAuZn2Al", "space_group": "Imm2", "property": "electric field gradients and quadrupole couplings", "method": {"name": "r²SCAN", "program": "dft", "known_error": "These runs use's own PAW data, which differ from the ground state's."}, "notes": ["The gradients are for atoms at rest. Vzz is the tensor's principal value of largest size. A coupling is the size of eQVzz/h, for the isotope's tabulated quadrupole moment Q (Stone, IAEA, INDC(NDS)-0833, 2021). A site's number counts its element's sites in the structure's order.", "Spin–orbit coupling is left out, which can move the gradients at and beside Au. In our tests it moved some heavy elements' by next to nothing, and Bi's in Bi₂Se₃ by over half."], "caution": "Some of these results are doubtful; see the notes after them.", "structure": {"cell": {"a": 4.087, "b": 4.087, "c": 11.209}, "sites": [["Y", "2a", 0, 0, 0], ["Au", "2a", 0, 0, 0.3846], ["Zn", "2a", 0, 0, 0.6089], ["Zn", "2b", 0, 0.5, 0.2373], ["Al", "2b", 0, 0.5, 0.7454]], "relaxed_in": "r²SCAN", "starting_structure": "a calculated one from the Alexandria database"}, "values": {"sites": {"Y": {"Vzz_1e21_V_per_m2": 5.25, "asymmetry": 0.06}, "Au": {"Vzz_1e21_V_per_m2": -6.21, "asymmetry": 0.73, "Vzz_axis": "along c (towards a neighbouring Zn)", "isotope": "197Au", "quadrupole_coupling_size_MHz": 82.1, "highest_NQR_line_MHz": 44.5}, "Zn1": {"Vzz_1e21_V_per_m2": -1.13, "asymmetry": 0.1, "isotope": "67Zn", "quadrupole_coupling_size_MHz": 3.32, "highest_NQR_line_MHz": 0.994}, "Zn2": {"Vzz_1e21_V_per_m2": -1.41, "asymmetry": 0.18, "isotope": "67Zn", "quadrupole_coupling_size_MHz": 4.15, "highest_NQR_line_MHz": 1.24}, "Al": {"Vzz_1e21_V_per_m2": -1.01, "asymmetry": 0.51, "isotope": "27Al", "quadrupole_coupling_size_MHz": 3.6, "highest_NQR_line_MHz": 1.03}}}, "ground_state": {"method": "r²SCAN", "program": "dft", "energy_above_hull_meV_per_atom": 39, "magnetic_order": "none"}, "notes_on_the_results": {"notes": ["At Au, a coarser mesh of k-points changes the gradient by 9%.", "By Löwdin's projections in the DFT code, Au's d orbitals hold 9.63 electrons, and dxy + dx²−y² − (dxz + dyz)/2 − dz² is 0.00, with z along the axis of Vzz. These counts move charge from anions to cations, so they compare only between sites with like neighbours, and to about 0.03 electron. A positive imbalance makes Vzz more positive, but uneven p orbitals, which aren't counted, often outweigh it.", "The gradient at Au is less sure than the known error says. Those of linear gold(I) were 11 to 38% too small, and those of square-planar gold(III) up to 1.9 mm/s off, most of all where the measured one is near zero.", "At Y, Zn1, Zn2 and Al, a coarser mesh of k-points may change the gradient by up to a quarter, or by 0.04 × 10²¹ V/m² where it is small."]}, "run_times": {"this_property": ["r²SCAN single point with electric field gradients (5 atoms, 4,000 k-points): 1.9 min on 4 vCPUs (Intel Xeon).", "r²SCAN single point with electric field gradients on a coarser k-mesh as a check (5 atoms, 2,048 k-points): 72 s on 4 vCPUs (Intel Xeon).", "r²SCAN single point (5 atoms, 864 k-points): 20 s on 4 vCPUs (AMD EPYC).", "Together these used 14 vCPU-minutes."]}}